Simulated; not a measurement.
{"formula": "CrSnSe3", "space_group": "R-3", "property": "electric field gradients and quadrupole couplings", "method": {"name": "r²SCAN+rVV10", "program": "dft", "known_error": "In our tests on 74 crystals, none a known magnet or with a U, 83 quadrupole couplings lay typically 10% from the measured ones, but small ones can be far off, and in four salts with nearly degenerate d orbitals Fe's Mössbauer splittings were mostly 1.6 to 3 times too large."}, "notes": ["The gradients are for atoms at rest. Vzz is the tensor's principal value of largest size. A coupling is the size of eQVzz/h, for the isotope's tabulated quadrupole moment Q (Stone, IAEA, INDC(NDS)-0833, 2021).", "Spin–orbit coupling is left out, which can move the gradients at and beside Sn. In our tests it moved some heavy elements' by next to nothing, and Bi's in Bi₂Se₃ by over half.", "The gradients are those of the magnetic state, whose order, uneven filling of the orbitals or slight distortion can give a site a gradient or an asymmetry that the structure's symmetry forbids. Where it makes a site's atoms differ, the largest is given. An NQR line leaves out the hyperfine field of that order, which would split it.", "The remaining notes are on the crystal's structure and ground state.", "Without a U, the gap in r²SCAN+rVV10 of a compound with moments on an open d shell can be several times too narrow.", "r²SCAN+rVV10 can choose the wrong magnetic order, or give one to a crystal that really has none."], "caution": "The crystal's structure or ground state is in some doubt; see the notes after the results.", "structure": {"cell": {"a": 6.547, "c": 19.295}, "sites": [["Cr", "6c", 0, 0, 0.1656], ["Sn", "6c", 0, 0, 0.4301], ["Se", "18f", 0.0039, 0.3922, 0.4165]], "relaxed_in": "r²SCAN+rVV10", "starting_structure": "a guess, made by putting other elements into a structure that a learned potential had relaxed, and scaling its cell"}, "values": {"sites": {"Cr": {"Vzz_1e21_V_per_m2": -0.53, "asymmetry": 0.0, "Vzz_axis": "along c", "isotope": "53Cr", "quadrupole_coupling_size_MHz": 1.92, "highest_NQR_line_MHz": 0.961}, "Sn": {"Vzz_1e21_V_per_m2": -10.4, "asymmetry": 0.0}, "Se": {"Vzz_1e21_V_per_m2": 24.2, "asymmetry": 0.28}}}, "ground_state": {"method": "r²SCAN+rVV10", "program": "dft", "energy_above_hull_meV_per_atom": 108, "magnetic_order": "ferromagnetic"}, "notes_on_the_results": {"notes": ["By Löwdin's projections, Cr's d orbitals hold 4.71 electrons, and dxy + dx²−y² − (dxz + dyz)/2 − dz² is +0.02, with z along the axis of Vzz. These counts move charge from anions to cations, so they compare only between sites with like neighbours, and to about 0.03 electron. A positive imbalance makes Vzz more positive, but uneven p orbitals, which aren't counted, often outweigh it.", "The remaining notes are on the crystal's structure and ground state.", "The gap depends on the magnetic order: on the k-points of the final runs in r²SCAN+rVV10, an order with opposed spins at +6.7 meV per Cr has a gap about 0.3 eV wider than the given order's."]}, "run_times": {"this_property": ["r²SCAN+rVV10 single point with electric field gradients (10 atoms, 196 k-points, spin-polarised): 30 s on 16 vCPUs (AMD EPYC).", "r²SCAN+rVV10 single point (10 atoms, 196 k-points, spin-polarised): 24 s on 16 vCPUs (AMD EPYC).", "Together these used 14 vCPU-minutes."]}}